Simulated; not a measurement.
{"formula": "FeCu5Al2", "space_group": "P4/mmm", "property": "orbital make-up of the electronic states", "method": {"name": "r²SCAN, with Löwdin's projections of the states", "program": "our DFT code", "known_error": "In our tests on 61 crystals, our DFT code and VASP agreed within 0.05 eV on a centre and 1 point on a share nine times in ten, but another choice of orbitals often changes a share by 10 to 60% of itself, and typically moves a centre by 0.1 eV, or by 0.3 for an early metal's d and 0.7 for a metal's p."}, "notes": ["Our DFT code projects the states on free atoms' orbitals, made orthogonal by Löwdin's method, and our own script averages over energy, so counts and shares are approximate.", "A shell's centre is the mean energy of the middle 80% of its filled states, over all its element's atoms, and its marks are the means around their 10% and 90% points. Its count includes its share of the bonds, so a formally empty shell has one too.", "Energies are from the Fermi level, and states are counted down to −12 eV, or −17 for Al 3p. A shell may have gaps between its marks, so its centre is a mean and needn't be a level. Weight in a distant band can pull a mark far out, and the centre too.", "Densities of states are of both spins, and are converged to about 5%, except beside narrow peaks and in dips. Those at the Fermi level are averaged over about 0.1 eV, so beside a steep edge they take in its tail.", "The rest of the states lies in shells that aren't named, such as most elements' outer s, or in no orbital, as between the atoms. Most metals' empty p shells aren't projected on, so their neighbours' counts and shares take in part of that weight.", "The remaining notes are on the crystal's structure and ground state.", "r²SCAN puts the magnetic metals Cr, Fe and Co too low in energy beside many of their compounds, so one that has been made can seem unstable, most of all where that element is among its competing phases.", "r²SCAN can give a metal moments that are too large, or that the real one lacks, and can choose the wrong order."], "caution": "The crystal's structure or ground state is in some doubt; see the notes after the results.", "values": {"filled_shells": {"Fe 3d": {"electrons_per_atom": 6.8, "centre_eV": -2.58, "lower_mark_eV": -4.7, "upper_mark_eV": -0.5}, "Cu 3d": {"electrons_per_atom": 9.7, "centre_eV": -3.51, "lower_mark_eV": -4.8, "upper_mark_eV": -2.3}, "Al 3p": {"electrons_per_atom": 2.8, "centre_eV": -3.92, "lower_mark_eV": -7.4, "upper_mark_eV": -0.7}}, "states_at_the_fermi_level_per_eV_per_atom": 0.34, "mean_states_per_eV_per_atom_in_ranges_from_the_fermi_level": {"−1.5 to 0 eV": 0.49, "−0.3 to 0 eV": 0.39, "0 to 0.3 eV": 0.31, "0 to 1.5 eV": 0.33}, "shares_at_the_fermi_level_percent": {"Fe 3d": 39, "Al 3p": 22, "Cu 3d": 16, "the rest": 24}, "states_at_the_fermi_level_per_eV_per_atom_of_its_element": {"Fe 3d": 1.06, "Cu 3d": 0.088, "Al 3p": 0.3}}, "structure": {"cell": {"a": 3.713, "c": 7.066}, "sites": [["Fe", "1a", 0, 0, 0], ["Cu", "1d", 0.5, 0.5, 0.5], ["Cu", "4i", 0, 0.5, 0.2518], ["Al", "1b", 0, 0, 0.5], ["Al", "1c", 0.5, 0.5, 0]], "relaxed_in": "r²SCAN", "starting_structure": "a calculated one from the Open Quantum Materials Database"}, "ground_state": {"method": "r²SCAN", "program": "our DFT code", "energy_above_hull_meV_per_atom": 63, "magnetic_order": "ferromagnetic"}, "notes_on_the_results": {"notes": ["Within 1.5 eV of the Fermi level the density of states, per eV and atom and averaged over about 0.1 eV, is highest (0.63) at −0.75 eV. Within 1.5 eV of the Fermi level it is lowest (0.26) at +1.25 eV.", "The remaining notes are on the crystal's structure and ground state.", "The crystal's relaxation moved far from the starting structure."]}, "run_times": {"this_property": ["Our DFT code, r²SCAN single point with density of states, 2 runs (8 atoms, 3,240-point k-mesh for the density of states, spin-polarised): 21 s (500 k-points) and 56 s (1,800 k-points) on 16 vCPUs."]}}